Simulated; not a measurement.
{"formula": "Na4NpTa3N8", "space_group": "R-3m", "property": "magnetic ground state among collinear orders", "method": {"name": "r²SCAN", "program": "dft", "known_error": "On compounds of Ce, Yb and the actinides in our tests, it told rightly whether a magnet has a net moment or is an antiferromagnet in 29 of 41, and gave moments to 30 of 43 that have no magnetic order."}, "notes": ["The moments are spins alone, and a site's is that within a sphere whose radius is about 0.4 of its atom's shortest bond.", "A label such as N2 counts that element's sites, in the structure's order.", "The values with spin–orbit coupling rest on a further run, with no atom moved and the spins started along c. All the others leave it out. A small change in an actinide's spin doesn't show that the coupling matters little.", "The polarisation is averaged over about 0.1 eV.", "A partly filled 5f shell has several states in r²SCAN, and a calculation can end in one that is up to 0.1 eV per atom above the lowest, with another gap and another ranking of the magnetic orders. In our tests, r²SCAN's volumes for metals with moments on uranium, plutonium or americium ran from 6% too small to 15% too large.", "The moments on neptunium are the spins alone, without the orbital moment, which opposes the spin and is usually as large or larger. The real moments on neptunium, and their order, may be quite different, and in many such metals they vanish.", "r²SCAN can give a metal moments that are too large, or that the real one lacks, and can choose the wrong order."], "caution": "Some of these results are doubtful; see the notes after them.", "structure": {"cell": {"a": 6.401, "c": 16.92}, "sites": [["Na", "3a", 0, 0, 0], ["Na", "9e", 0.5, 0, 0], ["Np", "3b", 0, 0, 0.5], ["Ta", "9d", 0.5, 0, 0.5], ["N", "6c", 0, 0, 0.2311], ["N", "18h", 0.1611, 0.8389, 0.1029]], "relaxed_in": "r²SCAN", "starting_structure": "a calculated one from the Alexandria database"}, "values": {"magnetic_order": "ferromagnetic", "kind_of_order_is_decided_in_this_method": false, "net_moment_μB_per_formula_unit": 2.0, "magnetisation_T": 0.12, "site_moments_μB": {"Np": 1.71, "Ta": 0.04, "N2": -0.06}, "spin_polarisation_at_fermi_level_percent": 100, "whole_band_gap_of_the_insulating_spin_eV": 1.92, "with_spin_orbit": {"sizes_of_spin_moments_μB": {"Np": 1.54}, "net_spin_moment_μB_per_formula_unit": 1.87}, "without_it_on_the_same_k_points": {"sizes_of_spin_moments_μB": {"Np": 1.71}, "net_spin_moment_μB_per_formula_unit": 2.0}, "list_of_orders": [{"order": "spins opposed in none of the Np–Np pairs at 6.40 Å and all at 6.74 Å", "energy_meV_per_magnetic_atom": -1.0}, {"order": "parallel spins", "energy_meV_per_magnetic_atom": 0}, {"order": "spins opposed in 1/3 of the Np–Np pairs at 6.40 Å and 5/6 at 6.74 Å", "energy_meV_per_magnetic_atom": 28}, {"order": "spins opposed in 2/3 of the Np–Np pairs at 6.40 Å and 1/3 at 6.74 Å", "energy_meV_per_magnetic_atom": 78}]}, "ground_state": {"method": "r²SCAN", "program": "dft", "energy_above_hull_meV_per_atom": 27}, "notes_on_the_results": {"notes": ["By their coarse meshes of k-points, the list's energies can be several meV off.", "The magnetic order is undecided, since the lowest states are too close to rank with confidence. One of them has opposed spins and no net moment, and the values are for another.", "This is the lowest state found from eight collinear starts. The list's distances and energies, per Np, are from rougher runs with fewer k-points, on the structure relaxed from parallel spins. The differences below zero are too small for those runs to tell, and the lowest had no final run. The list leaves out further states, from +78 up.", "The ground state's Fermi level lies about 0.4 eV above a gap of about 0.8 eV, with 1 electron between them for every 16 atoms. It is a half-metal, with its gap in the minority spin. DFT can miss strong correlation in the 5f bands of neptunium, so the real states at the Fermi level may be quite different."]}}